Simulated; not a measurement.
{"formula": "RbBaPaO4", "space_group": "I4mm", "property": "band gap", "method": {"name": "HSE06, without phonons or spin–orbit coupling, but for the values that name the coupling", "program": "dft", "known_error": "In our three tests on gaps that end in an empty f level, HSE06 without spin–orbit coupling lay 0 to 1.1 eV above the measured optical gap."}, "notes": ["The change that spin–orbit coupling makes to the gap is from HSE06 made self-consistent with it.", "Coordinates of k are in the reciprocal axes of the conventional cell.", "The remaining notes are on the crystal's structure and ground state.", "Few compounds of Pa have been made, so a missing competing phase is likelier than usual."], "structure": {"cell": {"a": 4.439, "c": 13.6}, "sites": [["Rb", "2a", 0, 0, 0], ["Ba", "2a", 0, 0, 0.3008], ["Pa", "2a", 0, 0, 0.6467], ["O", "2a", 0, 0, 0.493], ["O", "2a", 0, 0, 0.8007], ["O", "4b", 0, 0.5, 0.1606]], "relaxed_in": "r²SCAN", "starting_structure": "a calculated one from the Alexandria database"}, "values": {"band_gap_eV": 5.21, "gap_type": "direct", "valence_top_at": "zone-boundary point k = (0, 0, 1)", "conduction_bottom_at": "zone-boundary point k = (0, 0, 1)", "least_direct_gap_eV": 5.21, "band_gap_with_spin_orbit_eV": 4.77, "gap_type_with_spin_orbit": "indirect", "least_direct_gap_with_spin_orbit_eV": 4.82}, "ground_state": {"method": "r²SCAN", "program": "dft", "energy_above_hull_meV_per_atom": 6, "band_gap_eV": 3.65, "band_gap_with_spin_orbit_eV": 3.19, "magnetic_order": "none"}, "run_times": {"this_property": ["HSE06 single point with band energies, 2 runs (7 atoms): 19 s (32 k-points, bands at 2 k-points) and 61 s (75 k-points, bands at 5 k-points) on 16 vCPUs.", "HSE06+SOC single point with band energies (7 atoms, 32 k-points, bands at 2 k-points): 55 s on 16 vCPUs (AMD EPYC).", "Together these used 36 vCPU-minutes."]}}